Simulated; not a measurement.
{"formula": "Sc2Rh3In", "space_group": "P4/mmm", "property": "electric field gradients and quadrupole couplings", "method": {"name": "r²SCAN", "program": "dft", "known_error": "In our tests on 74 crystals, 83 quadrupole couplings of various elements lay typically 10% from the measured ones, and within 25% four times in five, though small ones can be far off."}, "notes": ["The gradients are for atoms at rest. Vzz is the tensor's principal value of largest size. A coupling is the size of eQVzz/h, for the isotope's tabulated quadrupole moment Q (Stone, IAEA, INDC(NDS)-0833, 2021). A site's number counts its element's sites in the structure's order.", "Spin–orbit coupling is left out, which can move the gradients at and beside In. In our tests it moved some heavy elements' by next to nothing, and Bi's in Bi₂Se₃ by over half."], "caution": "Some of these results are doubtful; see the notes after them.", "values": {"sites": {"Sc": {"Vzz_1e21_V_per_m2": 0.85, "asymmetry": 0.0, "isotope": "45Sc", "quadrupole_coupling_size_MHz": 4.53, "highest_NQR_line_MHz": 0.97}, "Rh1": {"Vzz_1e21_V_per_m2": -1.64, "asymmetry": 0.0}, "Rh2": {"Vzz_1e21_V_per_m2": -3.35, "asymmetry": 0.0}, "In": {"Vzz_1e21_V_per_m2": -3.95, "asymmetry": 0.0, "Vzz_axis": "along c", "isotope": "115In", "quadrupole_coupling_size_MHz": 73.8, "highest_NQR_line_MHz": 12.3}}}, "structure": {"cell": {"a": 3.224, "c": 9.511}, "sites": [["Sc", "2g", 0, 0, 0.1681], ["Rh", "1c", 0.5, 0.5, 0], ["Rh", "2h", 0.5, 0.5, 0.3308], ["In", "1b", 0, 0, 0.5]], "relaxed_in": "r²SCAN", "starting_structure": "a calculated one from the Alexandria database"}, "ground_state": {"method": "r²SCAN", "program": "dft", "energy_above_hull_meV_per_atom": 59, "magnetic_order": "none"}, "notes_on_the_results": {"notes": ["By Löwdin's projections, In's p orbital along the axis of Vzz holds 0.82 electrons, and the two across it 0.72 each on average. These counts move charge from anions to cations, so they compare only between sites with like neighbours, and to about 0.03 electron. In our tests an imbalance of under 0.2 electron followed the gradient poorly.", "At Sc, Rh1 and Rh2, a coarser mesh of k-points may change the gradient by up to a quarter, or by 0.04 × 10²¹ V/m² where it is small.", "The remaining notes are on the crystal's structure and ground state.", "Another structure of this formula, one from Alexandria in space group P-3m1, lies 51 meV per atom below the crystal."]}, "run_times": {"this_property": ["r²SCAN single point with electric field gradients (6 atoms, 3,888 k-points): 17 s on 16 vCPUs (Intel Xeon).", "r²SCAN single point with electric field gradients (6 atoms, 1,960 k-points): 29 s on 4 vCPUs (Intel Xeon).", "r²SCAN single point (6 atoms, 864 k-points): 22 s on 4 vCPUs (Intel Xeon).", "Together these used 7.9 vCPU-minutes."]}}